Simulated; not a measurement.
{"formula": "AgGeSbO5", "space_group": "C2/c", "property": "point defect", "of": {"defect": "O vacancy", "site": ["O", "4e", 0, 0.0754, 0.25]}, "method": {"name": "r²SCAN supercell at one k-point, searched from several starting structures in PBEsol, corrected for its size, and set against HSE06's band edges", "program": "VASP 6.6.1, with our DFT code for the band edges and the permittivity, and pydefect 0.10.1 for the correction", "known_error": "Seven anion vacancies' levels were 0.6 eV from measured ones on average; formation energies were 0.5 eV off for Schottky and Frenkel pairs, nearly all in halides, and a like calculation of neutral oxygen vacancies was 0.8 eV off."}, "notes": ["O₂ is taken as no richer than at 1000 K and 1 bar, and all else is at 0 K.", "The remaining notes are on the crystal's structure and ground state.", "r²SCAN puts Cu's and Ag's filled d levels too high, so such a compound's gap is typically 0.8 to 1.5 eV too narrow, and can close."], "values": {"host_band_gap_eV": 2.1, "stable_charges": [0, -1], "transition_levels": [{"charges": "0/-1", "above_valence_band_eV": 1.98, "below_conduction_band_eV": 0.12}], "formation_energy_with_fermi_level_at_valence_band_top_eV": {"0": 1.97, "-1": 3.95, "-2": 6.21}, "formation_energy_with_fermi_level_in_mid_gap_eV": 1.97, "growth_for_these_energies": {"favours_the_defect": "most", "chemical_potentials_from_elements_at_0_K_eV": {"O": -1.26}, "in_equilibrium_with": ["the phases into which the crystal would decompose, in its place", "elemental Ag", "solid AgSbO₃ from the Materials Project", "solid SbO₂ from the Materials Project"]}, "opposite_growth": {"chemical_potentials_from_elements_at_0_K_eV": {"O": -1.1}, "in_equilibrium_with": ["the phases into which the crystal would decompose, in its place", "O₂ gas at 1000 K and 1 bar"], "adds_to_formation_energy_eV": 0.16}, "unpaired_electrons": {"0": 0, "-1": 1}}, "structure": {"cell": {"a": 6.84, "b": 8.999, "c": 7.301, "beta": 115.1}, "sites": [["Ag", "4e", 0, 0.3361, 0.25], ["Ge", "4e", 0, 0.6876, 0.25], ["Sb", "4a", 0, 0, 0], ["O", "4e", 0, 0.0754, 0.25], ["O", "8f", 0.1061, 0.2003, 0.6164], ["O", "8f", 0.1964, 0.4319, 0.9195]], "relaxed_in": "r²SCAN", "starting_structure": "a calculated one from the Alexandria database"}, "ground_state": {"method": "r²SCAN", "program": "our DFT code", "energy_above_hull_meV_per_atom": 17, "magnetic_order": "none"}, "notes_on_the_results": {"notes": ["Charges from +2 to −2 were calculated, in a supercell of 80 atoms whose images lie 10.3 Å apart. There, at one mean-value k-point, away from Γ, VASP relaxed 14 defect structures with PBEsol, and then, with r²SCAN, the best at each charge that the defect held. A relaxation stops, often at its first step in the second functional, once it is predicted to gain under 4 meV more in the first or 8 meV in the second, and that gain is counted. One that runs out of steps may have up to 50 meV left. The size correction (after Kumagai and Oba) uses a static permittivity of 9.2 to 12.0 by axis. Of three sites it is on the one that is lowest at a charge of +2, by 0.11 and 0.19 eV in PBEsol. Its other charges were started only there, and on another site its levels may differ.", "Aligned by the mean electrostatic potential, HSE06's valence-band top lies 0.96 eV below r²SCAN's, and its conduction-band bottom 0.36 eV above r²SCAN's, whose gap is 0.79 eV with the supercell's settings. These values leave out spin–orbit coupling, which narrows the ground state's gap by 0.05 eV. Unless it is said below, a deep level stays put while those edges move, so its depth changes by that edge's shift.", "At a charge of 0, its 2 nearest Sb (at first 1.95 Å away) move about 0.15 Å inwards, and its nearest Ag (at first 2.35 Å away) moves about 0.15 Å inwards. At a charge of −1, with one unpaired electron and 36% of the atoms' spin on two Sb, its 2 nearest Sb (at first 1.95 Å away) move about 0.15 Å inwards, and its nearest Ag (at first 2.35 Å away) moves about 0.2 Å inwards.", "These energies put the crystal 17 meV per atom above its competing phases of other formulas, which is within the functional's error, so it is taken as level with them, which narrows the chemical potentials' range or fixes them.", "At a charge of −2, where it isn't stable, the last carriers may be the band's own, which only so small a cell holds near the defect. The level (0/−1) lies inside r²SCAN's own conduction band, and would leave the gap if it moved with that edge to HSE06's."]}, "run_times": {"this_property": ["Our DFT code, r²SCAN single point (16 atoms, 48 k-points): 9 s on 4 vCPUs (Intel Xeon).", "Our DFT code, HSE06 single point with band energies (16 atoms, 84 k-points, bands at 2 k-points): 87 s on 16 vCPUs (AMD EPYC).", "Our DFT code, r²SCAN single point with band energies (16 atoms, 100 k-points, bands at 4 k-points): 13 s on 4 vCPUs (Intel Xeon).", "Our DFT code, r²SCAN DFPT Γ-point phonons, permittivity and Born charges with their ground state (16 atoms, 120 k-points, further k-points of its own for the field's response): 1.9 min on 16 vCPUs (AMD EPYC).", "pydefect, finite-size charge corrections, 13 runs: 2 to 4 s each on 4 vCPUs, summing to 38 s.", "Its runs, timed or not, include those on the perfect crystal, and any on an element, but not those behind its hull of competing phases."]}}